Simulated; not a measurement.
{"material": "amorphous Nb₀.₆Hf₀.₄O₂.₃ on GaN", "family": "amorphous insulators on GaN and silicon carbide", "design": {"channel": "GaN", "host": "Nb", "guest": "Hf", "share": 0.4, "nitrogen": 0}, "what": "one cell of amorphous Nb₀.₆Hf₀.₄O₂.₃", "formula": "Hf12Nb18O69", "method": "Quenched from the melt with the learned potential PET-MAD, which also gave the vibrations, and relaxed with its cell in r²SCAN (our DFT code). The gap with vibrations is from one snapshot, so its difference from the gap at rest is noisy. A gap is at Γ. It passes over one filled level for every 20 anions, and up to as many empty ones that are spread over fewer than ten atoms. The number of empty levels that are passed over is 1 in r²SCAN, 1 in HSE06, and in dielectric-dependent PBE0 1 at rest and 3 in the snapshot. So those four gaps may not all end on the same level. With 1 empty level passed over in each, and the same filled ones, the gaps would be 3.40, 4.41, 5.02 and 4.85 eV. Our DFT code is version 0.2.0, and VASP is version 6.6.1, in our patched build r10. PET-MAD gives forces in two ways, as the gradient of its energy and by a quicker direct prediction, which needn't agree with it. This cell was quenched with the gradient, and the glasses in the method's own check against measurements with the direct forces. The optical permittivity is from r²SCAN in VASP.", "check_against_measurements": {"summary": "Barriers for holes were compared with 18 photoemission values from three groups, mostly of simple oxides on GaN. A change of insulator within one group's values was 0.63 eV off, against 1.03 eV for predicting no change, but among the metal oxides alone it was hardly better than predicting no change. Barriers for electrons failed the same check (1.6 eV off, no better than no change), and oxynitrides, the interface's own dipole and the other properties are unchecked.", "properties": {"barrier for holes": {"bar": "missed, with an error in a change of 0.63 eV, where 0.5 was allowed and predicting no change gives 1.03", "least_change_taken_as_resolved": "0.65 eV"}}, "failed": {"barrier for electrons": "an error in a change of 1.63 eV, against a bar of 0.50 and 1.60 for predicting no change"}}, "known_limit": "Against 12 measured cases on GaN and SiC, ten of this method's conduction edges were within about 0.8 eV, as often high as low. MgO's was about 3 eV too low, and that of an oxide of Al and Ti 1.5 eV too high. So a change in the barrier for electrons between insulators was no better than predicting none.", "caveats": ["By our own rule, a cell is partly crystallised if its cations' strongest Bragg peak is over half a perfect crystal's. Glassy ones have 0.15 to 0.4 of it, and some lie between.", "The hybrid's gaps of these glasses can miss those of real films by about 2 eV either way. Silica's is 9.9 eV against a measured 8.9 (Afanas'ev and Stesmans, 2000), and MgO's barriers on GaN are 2.3 eV for holes and 0.1 for electrons, against a measured 1.2 and 2.8 (Supardan and colleagues, 2019)."], "quench_ps": 14.1, "partly_crystallised": false, "density_g_cm3": 5.826, "optical_permittivity_zz": 4.298, "gap_ev": {"r2scan": 3.395, "hse06": 4.411, "dielectric_dependent_pbe0": 5.024, "dielectric_dependent_pbe0_with_vibrations": 4.934}, "cations": {"Hf": {"anions_around": 6.417, "median_bond_angstrom": 2.106}, "Nb": {"anions_around": 5.5, "median_bond_angstrom": 1.958}}, "largest_force_left_ev_angstrom": 0.043, "structure_from_learned_potential": {"lattice_angstrom": [[11.249, 0.0, 0.0], [0.0, 11.249, 0.0], [0.0, 0.0, 11.249]], "sites_fractional": [["Hf", 0.13, 0.2417, 0.9094], ["Hf", 0.361, 0.5224, 0.228], ["Hf", 0.8575, 0.2599, 0.0443], ["Nb", 0.3194, 0.3842, 0.7551], ["Nb", 0.8112, 0.1521, 0.2971], ["O", 0.4379, 0.1052, 0.1406], ["O", 0.8045, 0.7271, 0.8582], ["Nb", 0.6752, 0.346, 0.5079], ["O", 0.1758, 0.3631, 0.384], ["O", 0.8043, 0.8022, 0.596], ["O", 0.9478, 0.0388, 0.2927], ["O", 0.8122, 0.7451, 0.217], ["O", 0.0434, 0.4199, 0.5967], ["Hf", 0.4829, 0.7274, 0.4635], ["O", 0.1996, 0.4131, 0.8749], ["O", 0.9042, 0.95, 0.7845], ["O", 0.163, 0.804, 0.5315], ["O", 0.2268, 0.1425, 0.5131], ["O", 0.1923, 0.597, 0.6587], ["O", 0.927, 0.2853, 0.7715], ["O", 0.4977, 0.6436, 0.2781], ["O", 0.0594, 0.7732, 0.239], ["Hf", 0.0719, 0.5255, 0.006], ["O", 0.0224, 0.3444, 0.0173], ["Nb", 0.1595, 0.0903, 0.6516], ["O", 0.8664, 0.8957, 0.0244], ["Nb", 0.8956, 0.7771, 0.7275], ["Nb", 0.6317, 0.735, 0.2324], ["O", 0.5454, 0.8872, 0.5119], ["O", 0.3973, 0.3683, 0.3058], ["O", 0.2694, 0.2021, 0.9991], ["O", 0.9418, 0.6456, 0.0594], ["O", 0.7717, 0.4458, 0.6246], ["O", 0.3847, 0.734, 0.6136], ["O", 0.3466, 0.8698, 0.0817], ["Nb", 0.4819, 0.6779, 0.7576], ["Nb", 0.2047, 0.7907, 0.0918], ["O", 0.7613, 0.2144, 0.6119], ["O", 0.419, 0.0897, 0.3778], ["O", 0.5882, 0.5826, 0.8786], ["Nb", 0.6049, 0.487, 0.0117], ["O", 0.2016, 0.233, 0.7377], ["O", 0.9872, 0.0941, 0.6181], ["O", 0.7088, 0.0356, 0.7347], ["Nb", 0.8572, 0.1354, 0.717], ["Nb", 0.8003, 0.7437, 0.0291], ["Nb", 0.9309, 0.4495, 0.7064], ["O", 0.2334, 0.9532, 0.6939], ["Nb", 0.2179, 0.7605, 0.6875], ["O", 0.1735, 0.6734, 0.9832], ["O", 0.0873, 0.0771, 0.8389], ["Hf", 0.3484, 0.2633, 0.4349], ["O", 0.7648, 0.2997, 0.3785], ["O", 0.6471, 0.7919, 0.0615], ["O", 0.9018, 0.618, 0.6524], ["O", 0.2099, 0.4519, 0.1344], ["O", 0.0148, 0.1253, 0.054], ["Nb", 0.9502, 0.6396, 0.2657], ["Nb", 0.9685, 0.9985, 0.9358], ["O", 0.0846, 0.6094, 0.3918], ["O", 0.9294, 0.2692, 0.2207], ["O", 0.2617, 0.6801, 0.2047], ["O", 0.314, 0.6032, 0.4185], ["O", 0.5382, 0.3159, 0.0362], ["O", 0.5596, 0.8847, 0.2497], ["Hf", 0.7504, 0.6272, 0.5347], ["O", 0.0953, 0.9259, 0.0476], ["Nb", 0.0832, 0.0376, 0.197], ["O", 0.9975, 0.4947, 0.1963], ["O", 0.0623, 0.7794, 0.7613], ["O", 0.5293, 0.2572, 0.5041], ["O", 0.7524, 0.3861, 0.9942], ["O", 0.7477, 0.1518, 0.1496], ["O", 0.2075, 0.9359, 0.2551], ["O", 0.335, 0.7398, 0.8179], ["O", 0.6642, 0.7238, 0.4018], ["O", 0.5557, 0.8317, 0.7982], ["O", 0.6869, 0.5848, 0.118], ["Nb", 0.4399, 0.1932, 0.0032], ["Hf", 0.552, 0.0532, 0.488], ["Hf", 0.1822, 0.5046, 0.5044], ["O", 0.1647, 0.1728, 0.2312], ["O", 0.9828, 0.5149, 0.8489], ["O", 0.5217, 0.0725, 0.9156], ["O", 0.4765, 0.0669, 0.6543], ["O", 0.8571, 0.5934, 0.3927], ["O", 0.4201, 0.2844, 0.8281], ["O", 0.3111, 0.3773, 0.5755], ["Hf", 0.0995, 0.3459, 0.2278], ["Hf", 0.1996, 0.7555, 0.3679], ["O", 0.3649, 0.8319, 0.3728], ["Hf", 0.4004, 0.9592, 0.2407], ["O", 0.6291, 0.4924, 0.4611], ["Nb", 0.5586, 0.9947, 0.7751], ["O", 0.4558, 0.5194, 0.0814], ["O", 0.5886, 0.6579, 0.6212], ["O", 0.7071, 0.0707, 0.3967], ["O", 0.8506, 0.1294, 0.9097], ["O", 0.4119, 0.5188, 0.7507]]}, "structure_after_r2scan": {"lattice_angstrom": [[11.129, 0.094, -0.281], [0.094, 11.247, 0.033], [-0.281, 0.033, 11.208]], "sites_fractional": [["Hf", 0.1293, 0.2545, 0.8934], ["Hf", 0.359, 0.5177, 0.227], ["Hf", 0.8507, 0.2561, 0.0445], ["Nb", 0.329, 0.3901, 0.754], ["Nb", 0.8051, 0.1569, 0.299], ["O", 0.434, 0.0974, 0.1405], ["O", 0.8094, 0.7302, 0.8511], ["Nb", 0.6709, 0.3529, 0.5026], ["O", 0.176, 0.3609, 0.3815], ["O", 0.8113, 0.8056, 0.5854], ["O", 0.9462, 0.0433, 0.3075], ["O", 0.8071, 0.7452, 0.2112], ["O", 0.0503, 0.422, 0.5945], ["Hf", 0.4859, 0.7168, 0.4663], ["O", 0.2015, 0.4175, 0.8619], ["O", 0.8926, 0.9544, 0.7806], ["O", 0.1645, 0.8138, 0.5311], ["O", 0.2274, 0.136, 0.5077], ["O", 0.198, 0.6008, 0.6544], ["O", 0.9504, 0.284, 0.7684], ["O", 0.4925, 0.6411, 0.2771], ["O", 0.0497, 0.7795, 0.2418], ["Hf", 0.0653, 0.5265, 0.0115], ["O", 0.0231, 0.3342, 0.0204], ["Nb", 0.1671, 0.0899, 0.6483], ["O", 0.8506, 0.903, 0.0146], ["Nb", 0.9008, 0.7822, 0.7241], ["Nb", 0.6272, 0.728, 0.2286], ["O", 0.5505, 0.8839, 0.5089], ["O", 0.3973, 0.3628, 0.3086], ["O", 0.2703, 0.2068, 0.9914], ["O", 0.9356, 0.648, 0.0605], ["O", 0.7776, 0.4519, 0.6188], ["O", 0.3905, 0.7377, 0.6157], ["O", 0.3431, 0.861, 0.0879], ["Nb", 0.494, 0.6823, 0.7626], ["Nb", 0.2013, 0.7868, 0.0927], ["O", 0.7777, 0.2307, 0.6032], ["O", 0.4288, 0.087, 0.3855], ["O", 0.5907, 0.5888, 0.8901], ["Nb", 0.5967, 0.4821, 0.0209], ["O", 0.2146, 0.2284, 0.7338], ["O", 0.9912, 0.0918, 0.6144], ["O", 0.6968, 0.0478, 0.6901], ["Nb", 0.8645, 0.1379, 0.7103], ["Nb", 0.7946, 0.7507, 0.021], ["Nb", 0.9373, 0.4502, 0.7012], ["O", 0.2377, 0.9529, 0.7038], ["Nb", 0.225, 0.7628, 0.6875], ["O", 0.1672, 0.67, 0.9818], ["O", 0.0799, 0.0829, 0.8439], ["Hf", 0.3526, 0.2564, 0.4367], ["O", 0.7471, 0.3074, 0.3672], ["O", 0.6367, 0.7746, 0.0524], ["O", 0.913, 0.6212, 0.6525], ["O", 0.2065, 0.446, 0.1322], ["O", 0.9843, 0.1095, 0.0702], ["Nb", 0.9484, 0.639, 0.2662], ["Nb", 0.9665, 0.0011, 0.9351], ["O", 0.0845, 0.6137, 0.3942], ["O", 0.9233, 0.273, 0.2232], ["O", 0.2495, 0.6719, 0.2096], ["O", 0.3188, 0.6006, 0.4243], ["O", 0.5364, 0.3131, 0.0614], ["O", 0.559, 0.8803, 0.2401], ["Hf", 0.7567, 0.6314, 0.533], ["O", 0.0897, 0.9239, 0.0488], ["Nb", 0.0731, 0.0288, 0.2069], ["O", 0.9985, 0.4945, 0.1967], ["O", 0.0686, 0.7864, 0.7613], ["O", 0.533, 0.2562, 0.5155], ["O", 0.7434, 0.384, 0.9909], ["O", 0.7417, 0.1504, 0.1473], ["O", 0.2081, 0.9286, 0.2591], ["O", 0.3451, 0.74, 0.822], ["O", 0.6645, 0.7232, 0.3989], ["O", 0.565, 0.8401, 0.8008], ["O", 0.6746, 0.5662, 0.1395], ["Nb", 0.4426, 0.1926, 0.0085], ["Hf", 0.5681, 0.0479, 0.5066], ["Hf", 0.1874, 0.5023, 0.5021], ["O", 0.161, 0.1622, 0.2298], ["O", 0.9759, 0.5095, 0.8534], ["O", 0.5383, 0.0832, 0.9181], ["O", 0.4598, 0.0565, 0.6601], ["O", 0.8561, 0.5895, 0.3891], ["O", 0.4332, 0.2945, 0.8374], ["O", 0.3174, 0.3729, 0.5762], ["Hf", 0.0973, 0.3381, 0.2226], ["Hf", 0.1992, 0.759, 0.3707], ["O", 0.3685, 0.8255, 0.3743], ["Hf", 0.4012, 0.959, 0.2499], ["O", 0.6152, 0.5011, 0.4637], ["Nb", 0.5645, 0.0026, 0.7769], ["O", 0.4417, 0.518, 0.0764], ["O", 0.6019, 0.6626, 0.629], ["O", 0.7093, 0.0735, 0.3989], ["O", 0.8439, 0.1374, 0.8968], ["O", 0.421, 0.5228, 0.7447]]}, "run_times": ["r²SCAN and HSE06 on the channel's crystal in our DFT code (4 atoms): 11 s on 16 vCPUs (Intel Xeon).", "melt and quench of the insulator on the channel with PET-MAD, 10 runs (276 atoms): 835 to 1,958 s each on 16 vCPUs (AMD EPYC, Intel Xeon).", "r²SCAN relaxation of the stack in our DFT code, 10 runs (366 atoms): 348 to 1,530 s each on 16 vCPUs (AMD EPYC, Intel Xeon).", "melt, quench and vibrations of the glass with PET-MAD, on its energy's gradient, 6 runs (99 atoms): 2,327 to 3,731 s each on 4 vCPUs (AMD EPYC, Intel Xeon).", "r²SCAN relaxation of the glass in our DFT code, 6 runs (99 atoms): 388 to 841 s each on 16 vCPUs (AMD EPYC, Intel Xeon).", "levels of the glass in our DFT code, once with HSE06 and twice with dielectric-dependent PBE0, 6 runs (99 atoms): 376 to 937 s each on 16 vCPUs (AMD EPYC, Intel Xeon)."]}